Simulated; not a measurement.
{"formula": "FeAuSb4", "space_group": "P2_1/c", "property": "Mössbauer parameters", "of": {"nucleus": "121Sb"}, "method": {"name": "r²SCAN", "program": "dft", "known_error": "In our tests its isomer shifts missed 16 measured ones by 0.5 mm/s on average, and its quadrupole couplings missed 83 measured ones of various elements, three of them Sb's, by 10% in the median."}, "notes": ["The parameters are for atoms at rest. Velocities are for the γ ray of 37.13 keV. The coupling is eQVzz, for the ground level's tabulated quadrupole moment Q of −543 mb (Stone, IAEA, INDC(NDS)-0833, 2021). A site's number counts its element's sites in the structure's order.", "The hyperfine field rests on the calculated magnetic order, leaves out its orbital and dipolar parts, and isn't given as a value. At Sb in Pd₂MnSb it was 15% too large (Phys. Rev. C 13, OSTI 7362589).", "The isomer shift is against InSb, from the density at the nucleus by a straight line that is fitted to the measured shifts of 16 sites. In our tests that line put InSb itself at +0.47 mm/s, and not at zero. How well it ranks similar crystals hasn't been tested.", "Spin–orbit coupling is left out, which can move the gradients at and beside Au and Sb. In our tests it moved some heavy elements' by next to nothing, and Bi's in Bi₂Se₃ by over half.", "The gradients are those of the magnetic state, whose order, uneven filling of the orbitals or slight distortion can give a site a gradient or an asymmetry that the structure's symmetry forbids.", "The remaining notes are on the crystal's structure and ground state.", "r²SCAN puts the magnetic metals Cr, Fe and Co too low in energy beside many of their compounds, so one that has been made can seem unstable, most of all where that element is among its competing phases.", "r²SCAN can give a metal moments that are too large, or that the real one lacks, and can choose the wrong order."], "caution": "The crystal's structure or ground state is in some doubt; see the notes after the results.", "structure": {"cell": {"a": 6.525, "b": 6.528, "c": 6.516, "beta": 89.35}, "sites": [["Fe", "2a", 0, 0, 0], ["Au", "2d", 0.5, 0, 0.5], ["Sb", "4e", 0.1077, 0.1364, 0.6346], ["Sb", "4e", 0.3581, 0.6169, 0.6186]], "relaxed_in": "r²SCAN", "starting_structure": "a calculated one from the Alexandria database"}, "values": {"sites": {"Sb1": {"isomer_shift_mm_per_s": -0.9, "quadrupole_coupling_mm_per_s": 7.49, "Vzz_1e21_V_per_m2": -17.1, "asymmetry": 0.64, "Vzz_axis": "at 24° to its shortest bond (to Fe)", "contact_hyperfine_field_T": null}, "Sb2": {"isomer_shift_mm_per_s": -1.22, "quadrupole_coupling_mm_per_s": 6.15, "Vzz_1e21_V_per_m2": -14.0, "asymmetry": 0.17, "Vzz_axis": "towards a neighbouring Fe", "contact_hyperfine_field_T": null}}, "mean_isomer_shift_mm_per_s": -1.06}, "ground_state": {"method": "r²SCAN", "program": "dft", "energy_above_hull_meV_per_atom": 54, "magnetic_order": "antiferromagnetic"}, "notes_on_the_results": {"notes": ["At Sb1 the calculation gives a contact hyperfine field of size 0.6 T.", "At Sb2 the calculation gives a contact hyperfine field of size 9.5 T.", "By Löwdin's projections, Sb1's valence shell holds 1.76 s and 3.41 p electrons, of which the p orbital along the axis of Vzz holds 1.24 electrons, and the two across it 1.09 each on average; Sb2's valence shell holds 1.77 s and 3.36 p electrons, of which the p orbital along the axis of Vzz holds 1.20 electrons, and the two across it 1.08 each on average. These counts move charge from anions to cations, so they compare only between sites with like neighbours, and to about 0.03 electron. In our tests an imbalance of under 0.2 electron followed the gradient poorly. In a few test crystals an s electron was worth about −19 mm/s of shift, and a p electron +1.", "The remaining notes are on the crystal's structure and ground state.", "Another structure of this formula, one built by analogy with a form of FePdSb₄, in space group P2/m, lies 18 meV per atom below the crystal."]}, "run_times": {"this_property": ["r²SCAN single point with electric field gradients, 2 runs (24 atoms, spin-polarised): 2.5 min (160 k-points) and 6.1 min (360 k-points) on 16 vCPUs (Intel Xeon).", "r²SCAN single point (24 atoms, 160 k-points, spin-polarised): 2.9 min on 16 vCPUs (Intel Xeon).", "Together these used 3.0 vCPU-hours."]}}